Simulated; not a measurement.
{"formula": "Y12Co6Pb", "space_group": "Im-3", "property": "relaxed structure and formation energy", "method": {"name": "r²SCAN", "program": "dft", "known_error": "On magnetic metals in our tests, it missed measured formation enthalpies by 0.08 eV per atom and volumes by 2% on average. Its competing phases and elements may have used any of our builds. Put on one zero, their energies agreed within 0.13 meV per atom in nine of ten, but about one magnetic run in fifty ended in another state."}, "notes": ["A learned potential took the relaxation's first steps, and DFT finished it. No distortion of lower symmetry was looked for, except any that an order of spins or orbitals brings, so the crystal may be unstable against one.", "The values with spin–orbit coupling rest on a further run, with no atom moved and the spins started along c. All the others leave it out.", "The hull is built from a list of measured and predicted phases of these elements, in the same method. Most of those were relaxed by a learned potential and then loosely by DFT, which in a few left the potential's cell as it was.", "In our tests the cohesive energies of 22 transition metals missed by 0.4 eV per atom on average, and a compound carries its elements' errors in proportion.", "Without spin–orbit coupling, which lowers free atoms of Tl, Pb, Bi and Po, the cohesive energy is too high.", "The states at the Fermi level are averaged over about 0.1 eV.", "The formation energy is relative to hcp Y (ferromagnetic in r²SCAN, unlike the real metal; the moments lower that metal by about 40 meV per Y atom), ferromagnetic fcc Co (lower in r²SCAN than its usual form) and fcc Pb.", "Our list of phases has no other structure of this formula, so none was compared.", "r²SCAN puts the magnetic metals Cr, Fe and Co too low in energy beside many of their compounds, so one that has been made can seem unstable, most of all where that element is among its competing phases. In our tests, the formation energies of CoSb, Co₂P, Zr₂Co, HfCo₂, FeGe, FeSi and Cr₃Si lay about 0.1 to 0.2 eV per atom above measured ones, but those of Pt's alloys with Cr or Fe (CrPt₃, FePt, FePt₃ and Fe₃Pt) lay about as far below.", "r²SCAN can give a metal moments that are too large, or that the real one lacks, and can choose the wrong order."], "structure": {"cell": {"a": 9.744}, "sites": [["Y", "24g", 0, 0.1935, 0.3032], ["Co", "12e", 0.1105, 0, 0.5], ["Pb", "2a", 0, 0, 0]], "relaxed_in": "r²SCAN", "before_relaxation": {"source": "a calculated one from the Materials Cloud three-dimensional crystals database, as copied in the data set Massive Atomic Diversity", "space_group": "Im-3", "cell": {"a": 9.558}, "sites": [["Y", "24g", 0, 0.1955, 0.3038], ["Co", "12e", 0.1122, 0, 0.5], ["Pb", "2a", 0, 0, 0]]}}, "values": {"formation_energy_eV_per_atom": -0.177, "energy_above_hull_meV_per_atom": 13, "cohesive_energy_eV_per_atom": 4.42, "band_gap_eV": 0.0, "states_at_fermi_level_per_eV_per_atom": 0.51, "unenhanced_sommerfeld_coefficient_mJ_per_K2_per_mol_of_atoms": 1.21, "density_g_per_cm3": 5.84, "volume_Å3_per_atom": 24.34, "magnetic_order": "ferrimagnetic", "kind_of_order_is_decided_in_this_method": true, "net_moment_μB_per_formula_unit": 0.52, "formation_energy_with_spin_orbit_eV_per_atom": -0.179, "band_gap_with_spin_orbit_eV": 0.0, "states_at_fermi_level_with_spin_orbit_per_eV_per_atom": 0.51, "dimensions_of_bonding": 3, "is_polar": false, "nearest_neighbours_Å": {"Co–Co": 2.15, "Y–Co": 2.71, "Y–Pb": 3.5}, "neighbours": {"Y": "3 Co (1 at 2.71 and 2 at 2.90 Å), 1 Pb at 3.50 Å and 10 Y at 3.55 to 3.84 Å [1 more Co at 3.53 Å]", "Co": "1 Co at 2.15 Å and 6 Y (2 at 2.71 and 4 at 2.90 Å)", "Pb": "12 Y at 3.50 Å [icosahedron]"}, "lowest_mixture_of_other_formulas": [{"formula": "Y12Co5Pb", "space_group": "Immm", "share_of_atoms": 0.77, "formation_energy_eV_per_atom": -0.19, "structure_is_from": "Alexandria"}, {"formula": "YCo", "space_group": "R-3m", "share_of_atoms": 0.204, "formation_energy_eV_per_atom": -0.116, "structure_is_from": "the Materials Project"}, {"formula": "Y5Pb3", "space_group": "P6_3/mcm", "share_of_atoms": 0.026, "formation_energy_eV_per_atom": -0.743, "structure_is_from": "the Materials Project"}], "energy_above_that_mixture_meV_per_atom": 13}, "notes_on_the_results": {"notes": ["The relaxed crystal is itself among the listed phases, one built by analogy with a form of Gd₁₂Co₆Pb."]}, "run_times": {"relaxation_and_ground_state": ["r²SCAN single point, 3 runs (19 atoms): from 13 s (5×5×5 k-mesh, light settings) to 35 s (6×6×6 k-mesh) on 4 vCPUs (AMD EPYC), summing to 75 s.", "r²SCAN single point, 9 runs (spin-polarised): from 10 s (19 atoms, 5×5×5 k-mesh, light settings) to 78 s (38 atoms, 108 k-points) on 16 vCPUs (AMD EPYC), summing to 5.2 min.", "r²SCAN relaxation, 3 runs (5 steps): from 13 s (19 atoms, 5×5×5 k-mesh) to 72 s (38 atoms, 54 k-points, spin-polarised) on 16 vCPUs (AMD EPYC), summing to 1.8 min.", "r²SCAN single point (19 atoms, 5×5×5 k-mesh, spin-polarised, light settings): 4.1 min on 16 vCPUs (AMD EPYC).", "r²SCAN single point with band energies, 3 runs (19 atoms, 6×6×6 k-mesh, spin-polarised): from 28 s (bands at 19 k-points) to 36 s (bands at 45 k-points) on 16 vCPUs (AMD EPYC), summing to 94 s.", "r²SCAN single point with density of states (19 atoms, 4×4×4 k-mesh, 8×8×8 k-mesh for the density of states, spin-polarised): 23 s on 16 vCPUs (AMD EPYC).", "r²SCAN+SOC single point with density of states (19 atoms, 4×4×4 k-mesh, 8×8×8 k-mesh for the density of states): 2.4 min on 16 vCPUs (AMD EPYC).", "Together these used 4.2 vCPU-hours."]}}